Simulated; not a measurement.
{"formula": "C30H30CoF6N6O2", "space_group": "P-1", "property": "electric field gradients and quadrupole couplings", "method": {"name": "r²SCAN+rVV10", "program": "dft", "known_error": "In our tests on 74 crystals, none a known magnet or with a U, 83 quadrupole couplings lay typically 10% from the measured ones, but small ones can be far off, and in four salts with nearly degenerate d orbitals Fe's Mössbauer splittings were mostly 1.6 to 3 times too large."}, "notes": ["The gradients are for atoms at rest. Vzz is the tensor's principal value of largest size. A coupling is the size of eQVzz/h, for the isotope's tabulated quadrupole moment Q (Stone, IAEA, INDC(NDS)-0833, 2021). A site's number counts its element's sites in the structure's order.", "The gradients are those of the magnetic state, whose order, uneven filling of the orbitals or slight distortion can give a site a gradient or an asymmetry that the structure's symmetry forbids. Where it makes a site's atoms differ, the largest is given. An NQR line leaves out the hyperfine field of that order, which would split it.", "Our tests had no ²H, and no ¹⁴N in a molecule. Where water or a CH₃, NH₃ or NH₄ group turns, a measured coupling is an average, and can be far smaller.", "The remaining notes are on the crystal's structure and ground state.", "Without a U, the gap in r²SCAN+rVV10 of a compound with moments on an open d shell can be several times too narrow.", "r²SCAN+rVV10 can choose the wrong magnetic order, or give one to a crystal that really has none."], "caution": "Some of these results are doubtful; see the notes after them.", "values": {"sites": {"N1": {"Vzz_1e21_V_per_m2": -6.86, "asymmetry": 0.05, "isotope": "14N", "quadrupole_coupling_size_MHz": 3.39, "highest_NQR_line_MHz": 2.59}, "N2": {"Vzz_1e21_V_per_m2": -6.23, "asymmetry": 0.15, "isotope": "14N", "quadrupole_coupling_size_MHz": 3.08, "highest_NQR_line_MHz": 2.43}, "N3": {"Vzz_1e21_V_per_m2": -10.2, "asymmetry": 0.05, "isotope": "14N", "quadrupole_coupling_size_MHz": 5.05, "highest_NQR_line_MHz": 3.86}, "H1": {"Vzz_1e21_V_per_m2": 2.97, "asymmetry": 0.13, "isotope": "2H", "quadrupole_coupling_size_MHz": 0.205, "highest_NQR_line_MHz": 0.161}, "H2": {"Vzz_1e21_V_per_m2": 2.8, "asymmetry": 0.07, "isotope": "2H", "quadrupole_coupling_size_MHz": 0.193, "highest_NQR_line_MHz": 0.148}, "H3": {"Vzz_1e21_V_per_m2": 2.91, "asymmetry": 0.07, "isotope": "2H", "quadrupole_coupling_size_MHz": 0.201, "highest_NQR_line_MHz": 0.155}, "H4": {"Vzz_1e21_V_per_m2": 2.79, "asymmetry": 0.08, "isotope": "2H", "quadrupole_coupling_size_MHz": 0.193, "highest_NQR_line_MHz": 0.149}, "H5": {"Vzz_1e21_V_per_m2": 2.69, "asymmetry": 0.06, "isotope": "2H", "quadrupole_coupling_size_MHz": 0.186, "highest_NQR_line_MHz": 0.142}, "H6": {"Vzz_1e21_V_per_m2": 2.7, "asymmetry": 0.06, "isotope": "2H", "quadrupole_coupling_size_MHz": 0.187, "highest_NQR_line_MHz": 0.143}, "H7": {"Vzz_1e21_V_per_m2": 2.75, "asymmetry": 0.07, "isotope": "2H", "quadrupole_coupling_size_MHz": 0.19, "highest_NQR_line_MHz": 0.146}, "H8": {"Vzz_1e21_V_per_m2": 2.78, "asymmetry": 0.09, "isotope": "2H", "quadrupole_coupling_size_MHz": 0.192, "highest_NQR_line_MHz": 0.148}, "H9": {"Vzz_1e21_V_per_m2": 2.87, "asymmetry": 0.05, "isotope": "2H", "quadrupole_coupling_size_MHz": 0.198, "highest_NQR_line_MHz": 0.151}, "H10": {"Vzz_1e21_V_per_m2": 2.91, "asymmetry": 0.09, "isotope": "2H", "quadrupole_coupling_size_MHz": 0.201, "highest_NQR_line_MHz": 0.156}, "H11": {"Vzz_1e21_V_per_m2": 2.91, "asymmetry": 0.07, "isotope": "2H", "quadrupole_coupling_size_MHz": 0.201, "highest_NQR_line_MHz": 0.155}, "H12": {"Vzz_1e21_V_per_m2": 2.82, "asymmetry": 0.07, "isotope": "2H", "quadrupole_coupling_size_MHz": 0.195, "highest_NQR_line_MHz": 0.15}, "H13": {"Vzz_1e21_V_per_m2": 2.97, "asymmetry": 0.1, "isotope": "2H", "quadrupole_coupling_size_MHz": 0.205, "highest_NQR_line_MHz": 0.159}, "H14": {"Vzz_1e21_V_per_m2": 2.69, "asymmetry": 0.06, "isotope": "2H", "quadrupole_coupling_size_MHz": 0.186, "highest_NQR_line_MHz": 0.142}, "H15": {"Vzz_1e21_V_per_m2": 2.71, "asymmetry": 0.06, "isotope": "2H", "quadrupole_coupling_size_MHz": 0.188, "highest_NQR_line_MHz": 0.144}, "Co": {"Vzz_1e21_V_per_m2": 11.9, "asymmetry": 0.7, "Vzz_axis": "at 59° to its shortest bond (to O)", "isotope": "59Co", "quadrupole_coupling_size_MHz": 121, "highest_NQR_line_MHz": 24.6}, "C1": {"Vzz_1e21_V_per_m2": -0.53, "asymmetry": 0.68}, "C2": {"Vzz_1e21_V_per_m2": 2.75, "asymmetry": 0.77}, "C3": {"Vzz_1e21_V_per_m2": -2.21, "asymmetry": 0.56}, "C4": {"Vzz_1e21_V_per_m2": 2.5, "asymmetry": 0.33}, "C5": {"Vzz_1e21_V_per_m2": 2.97, "asymmetry": 0.71}, "C6": {"Vzz_1e21_V_per_m2": 3.1, "asymmetry": 0.82}, "C7": {"Vzz_1e21_V_per_m2": -4.63, "asymmetry": 0.07}, "C8": {"Vzz_1e21_V_per_m2": 2.92, "asymmetry": 0.17}, "C9": {"Vzz_1e21_V_per_m2": 3.75, "asymmetry": 0.11}, "C10": {"Vzz_1e21_V_per_m2": 2.42, "asymmetry": 0.21}, "C11": {"Vzz_1e21_V_per_m2": 1.67, "asymmetry": 0.46}, "C12": {"Vzz_1e21_V_per_m2": 3.05, "asymmetry": 0.7}, "C13": {"Vzz_1e21_V_per_m2": 3.19, "asymmetry": 0.16}, "C14": {"Vzz_1e21_V_per_m2": 2.78, "asymmetry": 1.0}, "C15": {"Vzz_1e21_V_per_m2": 1.61, "asymmetry": 0.46}, "O": {"Vzz_1e21_V_per_m2": 12.1, "asymmetry": 0.83, "isotope": "17O", "quadrupole_coupling_size_MHz": 7.51, "highest_NQR_line_MHz": 2.04}, "F1": {"Vzz_1e21_V_per_m2": 26.9, "asymmetry": 0.03}, "F2": {"Vzz_1e21_V_per_m2": 27.0, "asymmetry": 0.04}, "F3": {"Vzz_1e21_V_per_m2": 27.2, "asymmetry": 0.03}}}, "structure": {"cell": {"a": 8.199, "b": 9.026, "c": 10.782, "alpha": 72.71, "beta": 69.93, "gamma": 81.97}, "sites": [["N", "2i", 0.1047, 0.2249, 0.9527], ["N", "2i", 0.2175, 0.9362, 0.845], ["N", "2i", 0.3652, 0.2264, 0.4419], ["H", "2i", 0.0719, 0.5369, 0.279], ["H", "2i", 0.066, 0.918, 0.733], ["H", "2i", 0.1115, 0.5962, 0.7617], ["H", "2i", 0.1053, 0.296, 0.5073], ["H", "2i", 0.141, 0.1173, 0.4635], ["H", "2i", 0.1859, 0.2949, 0.3328], ["H", "2i", 0.24, 0.1302, 0.0874], ["H", "2i", 0.2735, 0.3226, 0.6072], ["H", "2i", 0.3094, 0.6158, 0.8855], ["H", "2i", 0.3032, 0.8273, 0.5561], ["H", "2i", 0.3766, 0.3746, 0.0542], ["H", "2i", 0.3951, 0.9551, 0.9355], ["H", "2i", 0.3501, 0.1245, 0.2352], ["H", "2i", 0.434, 0.1721, 0.6229], ["H", "2i", 0.4939, 0.3578, 0.5089], ["Co", "1a", 0, 0, 0], ["C", "2i", 0.0495, 0.6474, 0.2113], ["C", "2i", 0.0673, 0.3541, 0.8615], ["C", "2i", 0.1332, 0.7709, 0.2063], ["C", "2i", 0.1436, 0.4955, 0.8354], ["C", "2i", 0.1977, 0.9027, 0.7377], ["C", "2i", 0.2142, 0.2376, 0.0172], ["C", "2i", 0.2519, 0.742, 0.2939], ["C", "2i", 0.1905, 0.2334, 0.4358], ["C", "2i", 0.2537, 0.5063, 0.9038], ["C", "2i", 0.2899, 0.3735, 0.998], ["C", "2i", 0.3309, 0.852, 0.6387], ["C", "2i", 0.3803, 0.9247, 0.85], ["C", "2i", 0.3938, 0.2716, 0.5511], ["C", "2i", 0.5013, 0.8326, 0.6471], ["C", "2i", 0.5229, 0.8774, 0.7552], ["O", "2i", 0.1296, 0.9134, 0.1382], ["F", "2i", 0.2047, 0.8383, 0.3774], ["F", "2i", 0.2532, 0.5966, 0.376], ["F", "2i", 0.4176, 0.7721, 0.2156]], "relaxed_in": "r²SCAN+rVV10", "starting_structure": "a measured one from the Crystallography Open Database"}, "ground_state": {"method": "r²SCAN+rVV10", "program": "dft", "energy_above_hull_meV_per_atom": 278, "magnetic_order": "ferromagnetic", "kind_of_order_is_decided_in_this_method": false}, "notes_on_the_results": {"notes": ["By Löwdin's projections, Co's d orbitals hold 7.27 electrons, and dxy + dx²−y² − (dxz + dyz)/2 − dz² is +0.49, with z along the axis of Vzz. These counts move charge from anions to cations, so they compare only between sites with like neighbours, and to about 0.03 electron. A positive imbalance makes Vzz more positive, but uneven p orbitals, which aren't counted, often outweigh it.", "Where the asymmetry is near 1, Vzz's sign and axis say little.", "The remaining notes are on the crystal's structure and ground state.", "The crystal's relaxation moved far from the starting structure.", "Its volume ends 9% smaller and its cell's a ends 7% shorter than in the measured structure from which it began. The calculation leaves out thermal and zero-point expansion.", "The magnetic order is undecided, since the lowest states are too close to rank with confidence. The spins lie 8.2 Å or more apart and hardly couple, so they would be paramagnetic at all but the lowest temperatures."]}, "run_times": {"this_property": ["r²SCAN+rVV10 single point with electric field gradients (75 atoms, 64 k-points, spin-polarised): 4.5 min on 16 vCPUs (Intel Xeon).", "r²SCAN+rVV10 single point (75 atoms, 64 k-points, spin-polarised): 7.3 min on 16 vCPUs (Intel Xeon).", "Together these used 3.1 vCPU-hours."]}}